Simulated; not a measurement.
{"formula": "TlSbTeSe", "space_group": "R3m", "property": "band gap", "method": {"name": "HSE06, without phonons or spin–orbit coupling, but for the values that name the coupling", "program": "dft", "known_error": "In our tests on 27 semiconductors to which it gave under 1 eV, HSE06 missed the measured gap by 0.2 eV on average."}, "notes": ["The change that spin–orbit coupling makes to the gap is from HSE06 made self-consistent with it.", "The gap with the coupling is the one to compare with measurement.", "In our tests on 16 gaps under 4 eV, HSE06 with the coupling was 0.2 eV narrower than measured on average, and it can be 1 eV narrower in an ionic crystal."], "caution": "Some of these results are doubtful; see the notes after them.", "structure": {"cell": {"a": 4.296, "c": 23.159}, "sites": [["Tl", "3a", 0, 0, 0], ["Sb", "3a", 0, 0, 0.4853], ["Te", "3a", 0, 0, 0.2274], ["Se", "3a", 0, 0, 0.75]], "relaxed_in": "r²SCAN+rVV10", "starting_structure": "a calculated one from the Open Quantum Materials Database"}, "values": {"band_gap_eV": 0.3, "gap_type": "direct", "valence_top_at": "Γ", "conduction_bottom_at": "Γ", "least_direct_gap_eV": 0.3, "band_gap_with_spin_orbit_eV": 0.09, "least_direct_gap_with_spin_orbit_eV": 0.09}, "ground_state": {"method": "r²SCAN+rVV10", "program": "dft", "energy_above_hull_meV_per_atom": 5, "band_gap_eV": 0.16, "band_gap_with_spin_orbit_eV": 0.0, "magnetic_order": "none"}, "notes_on_the_results": {"notes": ["In so narrow a gap the coupling may have inverted the bands, which this calculation doesn't check."]}, "run_times": {"this_property": ["HSE06 single point with band energies, 3 runs (4 atoms, 196 k-points): from 33 s to 49 s (both of those: bands at 3 k-points) on 16 vCPUs (Intel Xeon), summing to 2.2 min.", "HSE06+SOC single point (4 atoms, 196 k-points): 1.9 min on 16 vCPUs (Intel Xeon).", "HSE06+SOC single point with band energies, 2 runs (4 atoms, 196 k-points, bands at 3 k-points): 2.7 to 5.3 min each on 16 vCPUs.", "Together these used 3.2 vCPU-hours."]}}